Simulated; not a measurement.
{"formula": "Nd2CuO4", "space_group": "I4/mmm", "property": "the gap and the moments in a hybrid functional", "method": {"name": "a hybrid functional, starting from the crystal as relaxed in r²SCAN+U (U = 3 eV on Cu)", "program": "dft", "settings": {"hybrid": "r2SCANh"}, "run_in": "r²SCANh", "as_run": ["The DFT code calculated the crystal as relaxed in r²SCAN+U, with no atom moved and in its magnetic order, in r²SCANh, which has 10% exact exchange at every range, with the rest of exchange and correlation from r²SCAN."], "in_general": "Bands and any moments are made self-consistent in the hybrid from the ground state's magnetic order, with atoms held and without spin–orbit coupling. The less a crystal screens, the more exact exchange it needs. In our tests against 125 nonmagnetic solids' measured gaps, HSE06 was mostly nearer where PBE0 gave under 5 eV, which averaged 0.5 too wide. PBE0 was nearer above. Beyond 6.5 eV both fell short. The DFT code gives the levels and the moments, and our own scripts find the band edges among them.", "caveats": ["The 4f electrons of Nd are held in the core, so these bands lack their levels, some of which may really lie inside a gap.", "Our PAW files hold the 4f electrons of Nd in the core, as those of a trivalent ion, so its 4f moments and levels are left out unless a method treats that shell by name."]}, "notes": ["The DFT code calculated the crystal as relaxed in r²SCAN+U, with no atom moved and in its magnetic order, in r²SCANh, which has 10% exact exchange at every range, with the rest of exchange and correlation from r²SCAN.", "The 4f electrons of Nd are held in the core, so these bands lack their levels, some of which may really lie inside a gap."], "values": {"band_gap_by_r²SCANh_in_eV": 1.64}, "structure": {"cell": {"a": 3.957, "c": 12.247}, "sites": [["Nd", "4e", 0, 0, 0.351], ["Cu", "2a", 0, 0, 0], ["O", "4c", 0, 0.5, 0], ["O", "4d", 0, 0.5, 0.25]], "relaxed_in": "r²SCAN+U (U = 3 eV on Cu)", "starting_structure": "a measured one from the Crystallography Open Database"}, "notes_on_the_results": {"notes": ["Band gap (r²SCANh): 1.64 eV, indirect. The least direct gap is 2.10 eV. That is in the zone of the magnetic cell, which is twice as large as the crystal's primitive cell and folds its bands. r²SCAN+U's own gap is 0.85 eV, and its least direct gap is 1.20 eV.", "Moments in r²SCANh: Cu 0.61 (0.56 before) μB, with a net moment of 0.00 μB per formula unit."]}, "run_times": {"this_calculation": ["r²SCANh single point (14 atoms, 36 k-points, spin-polarised): 43 s on 16 vCPUs (AMD EPYC).", "r²SCANh single point with band energies (14 atoms, 36 k-points, bands at 6 k-points, spin-polarised): 3.0 min on 16 vCPUs (Intel Xeon).", "Together these used 59 vCPU-minutes."]}}